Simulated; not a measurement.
{"formula": "Rb2Ga2P2S9", "space_group": "Pmn2_1", "property": "Bader charges", "method": {"name": "r²SCAN+rVV10, with Bader's analysis of the density", "program": "our DFT code", "known_error": "In our tests on over 100 crystals, our DFT code's and VASP's mean charges of an element differed by 0.01 e in the median, and by about 0.3 e at most, in perchlorates, where our DFT code's match a calculation with all the electrons."}, "notes": ["Sites are numbered by element in the order of the structure's list, and are given only where an element's atoms differ by 0.05 e or more.", "A Bader charge is not an oxidation state: in a salt it's usually smaller, and in an alloy it also counts how the atoms share the space.", "Our own script averages the atoms' charges, and gives any maximum of the density on a bond between two like atoms of a non-metal or metalloid to those atoms.", "The remaining notes are on the crystal's structure and ground state.", "The gap in r²SCAN+rVV10 is typically 20 to 30% too narrow, by our tests."], "values": {"mean_charges_e": {"Rb": 0.86, "Ga": 1.29, "P": 1.65, "S": -0.84}, "charges_of_unlike_sites_e": {"S1": -0.61, "S2": -0.93, "S3": -0.95, "S4": -0.93, "S5": -0.97, "S6": -0.81, "S7": -0.79}, "mean_basin_volumes_Å3": {"Rb": 28.8, "Ga": 12.4, "P": 10.2, "S": 32.0}}, "structure": {"cell": {"a": 7.06, "b": 11.841, "c": 9.64}, "sites": [["Rb", "2a", 0, 0.0988, 0], ["Rb", "2a", 0, 0.6135, 0.3413], ["Ga", "4b", 0.2422, 0.2967, 0.3019], ["P", "2a", 0, 0.0563, 0.4227], ["P", "2a", 0, 0.3125, 0.6179], ["S", "2a", 0, 0.1328, 0.6222], ["S", "2a", 0, 0.3468, 0.8176], ["S", "2a", 0, 0.3587, 0.1744], ["S", "2a", 0, 0.6486, 0.6898], ["S", "2a", 0, 0.8945, 0.468], ["S", "4b", 0.242, 0.1005, 0.3171], ["S", "4b", 0.2422, 0.3718, 0.5238]], "relaxed_in": "r²SCAN+rVV10", "starting_structure": "a measured one from the Crystallography Open Database"}, "ground_state": {"method": "r²SCAN+rVV10", "program": "our DFT code", "energy_above_hull_meV_per_atom": 0, "magnetic_order": "none"}, "notes_on_the_results": {"notes": ["The basins leave out 3% of the cell, where the density is under 0.001 electrons per bohr³."]}, "run_times": {"this_property": ["Our DFT code, r²SCAN+rVV10 single point with Bader charges (30 atoms, 48 k-points): 32 s on 16 vCPUs (AMD EPYC)."]}}